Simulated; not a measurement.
{"formula": "PdSe6Cl2", "space_group": "P2_1/c", "property": "relaxed structure and formation energy", "method": {"name": "r²SCAN+rVV10", "program": "dft", "known_error": "On crystals of molecules or chains in our tests, it missed measured formation enthalpies by 0.07 eV per atom and volumes by 3% on average. Its competing phases and elements may have used any of our builds. Put on one zero, their energies agreed within 0.13 meV per atom in nine of ten, but about one magnetic run in fifty ended in another state."}, "notes": ["A learned potential took the relaxation's first steps, and DFT finished it. No distortion of lower symmetry was looked for, except any that an order of spins or orbitals brings, so the crystal may be unstable against one.", "The hull is built from a list of measured and predicted phases of these elements, in the same method. Most of those were relaxed by a learned potential and then loosely by DFT, which in a few left the potential's cell as it was.", "In our tests the cohesive energies of 22 transition metals missed by 0.4 eV per atom on average, and a compound carries its elements' errors in proportion.", "A label such as Se1 counts that element's sites, in the structure's order.", "In our tests on compounds of Rh, Ir, Pd, Pt or Au with oxygen or a halogen, the gap in r²SCAN+rVV10 was typically 30 to 50% narrower than HSE06's, which may itself be too wide."], "structure": {"cell": {"a": 4.291, "b": 8.493, "c": 12.96, "beta": 99.42}, "sites": [["Pd", "2a", 0, 0, 0], ["Se", "4e", 0.0243, 0.1346, 0.3581], ["Se", "4e", 0.1828, 0.7308, 0.9929], ["Se", "4e", 0.1805, 0.12, 0.6487], ["Cl", "4e", 0.3788, 0.0302, 0.1478]], "relaxed_in": "r²SCAN+rVV10", "before_relaxation": {"source": "a calculated one from the Materials Project", "space_group": "P2_1/c", "cell": {"a": 4.954, "b": 8.602, "c": 13.27, "beta": 102.33}, "sites": [["Pd", "2a", 0, 0, 0], ["Se", "4e", 0.0055, 0.1312, 0.3605], ["Se", "4e", 0.1609, 0.7323, 0.9934], ["Se", "4e", 0.1797, 0.1213, 0.6472], ["Cl", "4e", 0.3542, 0.0367, 0.1444]]}}, "values": {"formation_energy_eV_per_atom": -0.271, "energy_above_hull_meV_per_atom": 7, "cohesive_energy_eV_per_atom": 2.86, "band_gap_eV": 1.22, "gap_is_direct": false, "least_direct_gap_eV": 1.25, "density_g_per_cm3": 4.64, "volume_Å3_per_atom": 25.89, "magnetic_order": "none", "dimensions_of_bonding": 1, "is_polar": false, "nearest_neighbours_Å": {"Pd–Cl": 2.31, "Se–Se": 2.33}, "neighbours": {"Pd": "2 Cl at 2.31 Å and 2 Se at 2.42 Å [PdCl₂Se₂ square]", "Se1": "2 Se at 2.33 and 2.40 Å (99° apart)", "Se2": "2 Se at 2.40 Å and 1 Pd at 2.42 Å", "Se3": "2 Se at 2.33 and 2.40 Å (98° apart)", "Cl": "1 Pd at 2.31 Å"}, "lowest_mixture_of_other_formulas": [{"formula": "PdSe8Cl2", "space_group": "Pbca", "share_of_atoms": 0.815, "formation_energy_eV_per_atom": -0.229, "structure_is_from": "the Materials Project"}, {"formula": "PdSe2Cl2", "space_group": "C2/m", "share_of_atoms": 0.185, "formation_energy_eV_per_atom": -0.494, "structure_is_from": "Alexandria"}], "energy_above_that_mixture_meV_per_atom": 7}, "notes_on_the_results": {"notes": ["The strongest bonds, judged by their lengths, form chains, and the shortest contact between those is Se–Cl at 3.24 Å.", "The formation energy is relative to fcc Pd (ferromagnetic in r²SCAN+rVV10, unlike the real metal; the moments lower that metal by about 10 meV per Pd atom), trigonal Se and Cl₂ molecules.", "Another structure of this formula, one built by analogy with a form of PdSe₆Br₂, in space group P-1, lies 3 meV per atom above the crystal, which counts as a tie, and has nearly the same volume.", "No moments survive from a start with parallel spins.", "The band gap is indirect, from the zone-boundary point k = (0.5, 0, 0) to a point near k = (0.47, 0.29, 0.06). At their nearest, the two edges' k-points lie 0.22 Å⁻¹ apart. The least direct gap lies at the zone-boundary point k = (0.5, 0, 0). Here k is in the reciprocal axes of the conventional cell."]}, "run_times": {"relaxation_and_ground_state": ["r²SCAN+rVV10 single point (18 atoms, 20 k-points, spin-polarised): 8 s on 16 vCPUs (AMD EPYC).", "r²SCAN+rVV10 relaxation, 2 runs (18 atoms): 11 s (84 k-points, 2 steps) and 12 s (20 k-points, 10 steps) on 16 vCPUs (AMD EPYC).", "r²SCAN+rVV10 single point with band energies, 2 runs (18 atoms, 24 k-points): 14 s (bands at 40 k-points) and 31 s (bands at 72 k-points) on 16 vCPUs (Intel Xeon).", "Together these used 20 vCPU-minutes."]}}